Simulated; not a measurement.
{"formula": "CaZnF5", "space_group": "C2/c", "property": "magnetic ground state among collinear orders", "method": {"name": "r²SCAN", "program": "dft", "known_error": "On oxides and halides that come out as metals without a U in our tests, it told rightly whether a magnet has a net moment or is an antiferromagnet in 25 of 44, and gave moments to 32 of 38 that have no magnetic order. Its competing phases and elements may have used one too. Put on one zero, their energies agreed within 0.13 meV per atom in nine of ten, but about one magnetic run in fifty ended in another state."}, "notes": ["The moments are spins alone, and a site's is that within a sphere whose radius is about 0.4 of its atom's shortest bond.", "A label such as F1 counts that element's sites, in the structure's order.", "Without a U, r²SCAN can turn an insulating oxide or halide with moments into a metal.", "r²SCAN can give a metal moments that are too large, or that the real one lacks, and can choose the wrong order."], "caution": "Some of these results are doubtful; see the notes after them.", "values": {"magnetic_order": "ferromagnetic", "kind_of_order_is_decided_in_this_method": false, "net_moment_μB_per_formula_unit": 1.0, "magnetisation_T": 0.12, "site_moments_μB": {"Zn": 0.31, "F1": 0.1, "F2": 0.12, "F3": 0.17}, "spin_polarisation_at_fermi_level_percent": -100, "whole_band_gap_of_the_insulating_spin_eV": 7.59, "list_of_orders": [{"order": "parallel spins", "energy_meV_per_magnetic_atom": 0}, {"order": "spins opposed in none of the Zn–Zn pairs at 3.86 Å, all at 5.50 Å and none at 6.37 Å", "energy_meV_per_magnetic_atom": 1.5}, {"order": "spins opposed in none of the Zn–Zn pairs at 3.86 Å, half at 5.50 Å and all at 6.37 Å", "energy_meV_per_magnetic_atom": 9.7}, {"order": "spins opposed in half of the Zn–Zn pairs at 3.86 Å, 1/4 at 5.50 Å and none at 6.37 Å", "energy_meV_per_magnetic_atom": 15.6}, {"order": "spins opposed in all of the Zn–Zn pairs at 3.86 Å, half at 5.50 Å and none at 6.37 Å", "energy_meV_per_magnetic_atom": 20}]}, "structure": {"cell": {"a": 8.982, "b": 6.369, "c": 7.718, "beta": 115.49}, "sites": [["Ca", "4e", 0, 0.4502, 0.25], ["Zn", "4a", 0, 0, 0], ["F", "4e", 0, 0.08, 0.25], ["F", "8f", 0.0077, 0.3019, 0.9714], ["F", "8f", 0.2267, 0.0138, 0.6157]], "relaxed_in": "r²SCAN", "starting_structure": "a calculated one from the Alexandria database"}, "ground_state": {"method": "r²SCAN", "program": "dft", "energy_above_hull_meV_per_atom": 67}, "notes_on_the_results": {"notes": ["By their coarse meshes of k-points, the list's energies can be several meV off.", "The polarisation is averaged over about 0.1 eV, and is negative since it favours the minority spin.", "The magnetic order is undecided, since the lowest states are too close to rank with confidence. One of them has opposed spins and no net moment, and the values are for another. The pairs that F bridges at over 140° are Zn–F–Zn at 3.86 Å (150°).", "This is the lowest state found from ten collinear starts. The list's distances and energies, per Zn, are from rougher runs with fewer k-points, on the structure relaxed from parallel spins. With the full k-points, and relaxed only where that promised a gain, the best other state lies 1.1 meV per Zn higher. The list leaves out further states, from +16.2 up.", "It is a half-metal, with its gap in the majority spin."]}}